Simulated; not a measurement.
{"formula": "Ba2PtZrO6", "space_group": "Fm-3m", "property": "relaxed structure and formation energy", "method": {"name": "r²SCAN", "program": "our DFT code", "known_error": "On oxides and halides in our tests, it missed measured formation enthalpies by 0.07 eV per atom and volumes by 1% on average. Its competing phases and elements may have used any of our builds. Put on one zero, their energies agreed within 0.13 meV per atom in nine of ten, but about one magnetic run in fifty ended in another state."}, "notes": ["A learned potential took the relaxation's first steps, and DFT finished it. No distortion of lower symmetry was looked for, except any that an order of spins or orbitals brings, so the crystal may be unstable against one.", "The values with spin–orbit coupling rest on a further run, with no atom moved. All the others leave it out. In our tests on six compounds, our DFT code and VASP differed by 0.01 eV per atom on average in the coupling's effect on the formation energy.", "The hull is built from a list of measured and predicted phases of these elements, in the same method. Most of those were relaxed by a learned potential and then loosely by DFT, which in a few left the potential's cell as it was.", "In our tests the cohesive energies of 22 transition metals missed by 0.4 eV per atom on average, and a compound carries its elements' errors in proportion.", "The formation energy is relative to bcc Ba, fcc Pt, ω-Zr (lower in r²SCAN than its usual form) and O₂ molecules.", "Our list of phases has no other structure of this formula, so none was compared.", "In our tests on compounds of Rh, Ir, Pd, Pt or Au with oxygen or a halogen, the gap in r²SCAN was typically 30 to 50% narrower than HSE06's, which may itself be too wide.", "With spin–orbit coupling a gap in r²SCAN is usually too narrow, so it needn't be nearer the real one than the gap without."], "structure": {"cell": {"a": 8.211}, "sites": [["Ba", "8c", 0.25, 0.25, 0.25], ["Pt", "4a", 0, 0, 0], ["Zr", "4b", 0.5, 0.5, 0.5], ["O", "24e", 0.2464, 0, 0]], "relaxed_in": "r²SCAN", "before_relaxation": {"source": "a calculated one from the Alexandria database", "space_group": "Fm-3m", "cell": {"a": 8.314}, "sites": [["Ba", "8c", 0.25, 0.25, 0.25], ["Pt", "4a", 0, 0, 0], ["Zr", "4b", 0.5, 0.5, 0.5], ["O", "24e", 0.2465, 0, 0]]}}, "values": {"formation_energy_eV_per_atom": -2.686, "energy_above_hull_meV_per_atom": 0, "cohesive_energy_eV_per_atom": 5.94, "band_gap_eV": 2.01, "gap_is_direct": true, "least_direct_gap_eV": 2.01, "density_g_per_cm3": 7.88, "volume_Å3_per_atom": 13.84, "magnetic_order": "none", "formation_energy_with_spin_orbit_eV_per_atom": -2.697, "band_gap_with_spin_orbit_eV": 1.89, "least_direct_gap_with_spin_orbit_eV": 1.91, "dimensions_of_bonding": 3, "is_polar": false, "nearest_neighbours_Å": {"Pt–O": 2.02, "Zr–O": 2.08, "Ba–O": 2.9}, "neighbours": {"Ba": "12 O at 2.90 Å [BaO₁₂ cuboctahedron]", "Pt": "6 O at 2.02 Å [PtO₆ octahedron]", "Zr": "6 O at 2.08 Å [ZrO₆ octahedron]", "O": "1 Pt at 2.02 Å, 1 Zr at 2.08 Å (Pt–O–Zr 180°) and 4 Ba at 2.90 Å"}, "shortest_distances_of_other_pairs_Å": {"Ba–Pt": 3.56, "Ba–Zr": 3.56}, "lowest_mixture_of_other_formulas": [{"formula": "Ba3Pt2ZrO9", "space_group": "P6_3/mmc", "share_of_atoms": 0.75, "formation_energy_eV_per_atom": -2.378, "structure_is_by_analogy": true}, {"formula": "BaZrO3", "space_group": "Pm-3m", "share_of_atoms": 0.25, "formation_energy_eV_per_atom": -3.596, "structure_is_from": "the Materials Project"}], "energy_above_that_mixture_meV_per_atom": -4}, "notes_on_the_results": {"notes": ["Through its 12 O, Ba shares faces with 6 Ba, 4 Pt and 4 Zr, and corners with 12 Ba. Through its 6 O, Pt shares faces with 8 Ba, and corners with 6 Zr. Through its 6 O, Zr shares faces with 8 Ba, and corners with 6 Pt.", "The relaxed crystal is itself among the listed phases, one from Alexandria.", "No moments survive from a start with parallel spins.", "The band gap is direct, at X. The conduction bands are as low at Γ, to within 0.01 eV."]}, "run_times": {"relaxation_and_ground_state": ["The learned potential PET-MAD, first guess at the structure, which DFT may not use (10 atoms): 17 s on 4 vCPUs (AMD EPYC).", "Our DFT code, r²SCAN single point, 3 runs (10 atoms): from 6 s (4×4×4 k-mesh) to 9 s (7×7×7 k-mesh) on 4 vCPUs (AMD EPYC), summing to 23 s.", "Our DFT code, r²SCAN relaxation (10 atoms, 4×4×4 k-mesh, 5 steps): 8 s on 4 vCPUs (AMD EPYC).", "Our DFT code, r²SCAN single point with band energies, 2 runs (10 atoms, 4×4×4 k-mesh): 8 s (bands at 12 k-points) and 9 s (bands at 33 k-points) on 4 vCPUs (AMD EPYC).", "Our DFT code, r²SCAN+SOC single point with band energies (10 atoms, 4×4×4 k-mesh, bands at 9 k-points): 11 s on 4 vCPUs (AMD EPYC).", "Our DFT code, r²SCAN+SOC single point with band energies (10 atoms, 4×4×4 k-mesh, with a search for the band edges over many further k-points): 8 s on 16 vCPUs (AMD EPYC).", "Together these used 7.2 vCPU-minutes."]}}